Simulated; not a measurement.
{"formula": "Ca", "space_group": "Im-3m", "property": "surface energy and work function", "of": {"face": "(1 1 0)", "termination": "Ca, with Ca at 3.13 Å beneath it as cut"}, "method": {"name": "r²SCAN on a slab", "program": "dft", "known_error": "In our r²SCAN tests, work functions were 0.2 eV too low on average and up to 0.7 (37 faces of 16 crystals), and five elements' mean surface energies within 21% of measurement; compounds' are untested."}, "notes": ["The surface stress is rough: in our test on one face of a metal, it went from 0.8 to 1.9 N/m with the mesh and the thickness.", "The cut breaks 14.4 Ca–Ca (3.83 Å) bonds per nm², for the two new faces together.", "The slab is bare and stoichiometric. A learned potential (PET-OMat) chose its cut and starting positions, from which r²SCAN relaxed it. A reconstruction may have been missed, and no other thickness was tried.", "The remaining notes are on the crystal's structure and ground state.", "A real form can lie above another if it is made at high pressure or temperature. DFT can also misrank two forms, as r²SCAN puts rutile above anatase, and hcp Co above bcc."], "caution": "The crystal's structure or ground state is in some doubt; see the notes after the results.", "values": {"surface_energy_J_per_m2": 0.5, "work_function_eV": 2.89, "tensile_surface_stress_averaged_over_directions_N_per_m": -0.1, "outer_atoms_move_out_from_slab_middle_A": {"Ca": -0.14}}, "measured": ["Measured on Ca (Fm-3m): work function 2.9 eV (photoelectric, photocathode table).", "Measured on Ca (Fm-3m): work function 2.76 eV (mean of literature values).", "Measured on Ca (Fm-3m): work function 2.87 eV (photoelectric)."], "structure": {"cell": {"a": 4.426}, "sites": [["Ca", "2a", 0, 0, 0]], "relaxed_in": "r²SCAN", "starting_structure": "a measured one from the Crystallography Open Database", "slab": {"atoms": 5, "thickness_A": 15.6, "surface_cell": {"a": 3.83, "b": 3.83, "gamma": 109.5}}}, "ground_state": {"method": "r²SCAN", "program": "dft", "energy_above_hull_meV_per_atom": 16, "magnetic_order": "none"}, "notes_on_the_results": {"notes": ["The remaining notes are on the crystal's structure and ground state.", "Another structure of this formula, a measured one (COD 9011033) in space group Fm-3m, lies 16 meV per atom below the crystal."]}, "run_times": {"this_property": ["The learned potential PET-OMat, first guess at the structure, which DFT may not use (1 atom): 9 s on 4 vCPUs (AMD EPYC).", "The learned potential PET-OMat, screening and relaxations of candidate slabs, 3 runs (at most 112 atoms): from 18 s (1 face) to 33 s (7 faces) on 16 vCPUs (AMD EPYC), summing to 71 s.", "r²SCAN relaxation in a fixed cell, 2 runs (cell with vacuum): 17 s (7 atoms, 81 k-points, 2 steps) and 20 s (5 atoms, 100 k-points, 3 steps) on 4 vCPUs (AMD EPYC).", "r²SCAN relaxation in a fixed cell, 2 runs (cell with vacuum, 4 steps): 18 s (9 atoms, 60 k-points) and 47 s (18 atoms, 30 k-points) on 16 vCPUs (AMD EPYC).", "r²SCAN single point, 5 runs: from 13 s (1 atom, 4,725 k-points) to 22 s (5 atoms, 225 k-points, cell with vacuum) on 4 vCPUs (AMD EPYC), summing to 84 s.", "r²SCAN single point, 3 runs: from 16 s (9 atoms, 135 k-points, cell with vacuum) to 55 s (18 atoms, 75 k-points, cell with vacuum) on 16 vCPUs (AMD EPYC), summing to 87 s.", "Together these used 68 vCPU-minutes.", "These runs were for 4 cuts of its faces together."]}}